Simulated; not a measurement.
{"series": "Responses to fields and strains: AlN with 4 X on cation sites, in a cell of 48 formula units, with the dopants filling adjacent basal planes in turn, stress-free", "what_changes": "the element X", "about": "These values are gathered from the members' own records, and the series may have further members that aren't given here. A pair of members is compared in the methods that have both. The methods disagree on it if two put it in opposite orders, each by more than any stated margin, and it's otherwise too close to tell if one is within that margin. Signs are counted likewise. A percentage is null where the mean size is within the margin. Agreement between methods doesn't show that they're right.", "quantities": [{"quantity": "the wurtzite phase's static permittivity along c", "methods_and_checks": ["DFT, for one domain at 0 K, from structures that the learned potential PET-MAD proposed. Each functional has its own relaxations. Against measurements, the static permittivity of stress-free cells in r²SCAN+rVV10 had errors of −35 to +15% (9 values) in AlN and its alloys."], "members": [{"member": "B", "r²SCAN+rVV10": 9.39, "r²SCAN": 9.42, "PBEsol": 10.02, "LDA": 9.75, "HSE06": 9.36}, {"member": "Y", "r²SCAN+rVV10": 9.79, "r²SCAN": 9.81, "PBEsol": 10.47, "LDA": 10.21, "HSE06": 9.75}, {"member": "La", "r²SCAN+rVV10": 10.96, "r²SCAN": 10.99, "PBEsol": 11.73, "LDA": 11.49, "HSE06": 10.79}, {"member": "In", "r²SCAN+rVV10": 9.4, "r²SCAN": 9.43, "PBEsol": 10.06, "LDA": 9.77, "HSE06": 9.35}], "agreement": {"margin": 0.05, "all methods": {"on_each_member's_sign": {"agree": 4, "disagree": 0}, "on_each_pair's_order": {"agree": 5, "disagree": 0, "too_close_to_tell": 1}}, "r²SCAN against r²SCAN+rVV10": {"on_each_member's_sign": {"agree": 4, "disagree": 0}, "on_each_pair's_order": {"agree": 5, "disagree": 0, "too_close_to_tell": 1}, "mean_difference": 0.0275, "mean_absolute_difference_as_percent_of_the_mean_size": 0.3, "mean_absolute_difference_in_changes_between_members_as_percent_of_their_mean_size": 0.6}, "PBEsol against r²SCAN+rVV10": {"on_each_member's_sign": {"agree": 4, "disagree": 0}, "on_each_pair's_order": {"agree": 5, "disagree": 0, "too_close_to_tell": 1}, "mean_difference": 0.685, "mean_absolute_difference_as_percent_of_the_mean_size": 6.9, "mean_absolute_difference_in_changes_between_members_as_percent_of_their_mean_size": 8.6}, "LDA against r²SCAN+rVV10": {"on_each_member's_sign": {"agree": 4, "disagree": 0}, "on_each_pair's_order": {"agree": 5, "disagree": 0, "too_close_to_tell": 1}, "mean_difference": 0.42, "mean_absolute_difference_as_percent_of_the_mean_size": 4.2, "mean_absolute_difference_in_changes_between_members_as_percent_of_their_mean_size": 11.0}, "HSE06 against r²SCAN+rVV10": {"on_each_member's_sign": {"agree": 4, "disagree": 0}, "on_each_pair's_order": {"agree": 5, "disagree": 0, "too_close_to_tell": 1}, "mean_difference": -0.0725, "mean_absolute_difference_as_percent_of_the_mean_size": 0.7, "mean_absolute_difference_in_changes_between_members_as_percent_of_their_mean_size": 8.4}}}, {"quantity": "the wurtzite phase's e33, in C/m²", "methods_and_checks": ["DFT, for one domain at 0 K, from structures that the learned potential PET-MAD proposed. Each functional has its own relaxations. Against measurements, the constants e of stress-free cells in r²SCAN+rVV10 had errors of −13 to +24% (14 values) in AlN and its alloys."], "members": [{"member": "B", "r²SCAN+rVV10": 1.51, "r²SCAN": 1.46, "PBEsol": 1.6, "LDA": 1.66, "HSE06": 1.55}, {"member": "Y", "r²SCAN+rVV10": 1.55, "r²SCAN": 1.5, "PBEsol": 1.63, "LDA": 1.7, "HSE06": 1.57}, {"member": "La", "r²SCAN+rVV10": 1.6, "r²SCAN": 1.54, "PBEsol": 1.69, "LDA": 1.77, "HSE06": 1.58}, {"member": "In", "r²SCAN+rVV10": 1.42, "r²SCAN": 1.37, "PBEsol": 1.48, "LDA": 1.54, "HSE06": 1.43}], "agreement": {"margin": 0.015, "all methods": {"on_each_member's_sign": {"agree": 4, "disagree": 0}, "on_each_pair's_order": {"agree": 5, "disagree": 0, "too_close_to_tell": 1}}, "r²SCAN against r²SCAN+rVV10": {"on_each_member's_sign": {"agree": 4, "disagree": 0}, "on_each_pair's_order": {"agree": 6, "disagree": 0}, "mean_difference": -0.0525, "mean_absolute_difference_as_percent_of_the_mean_size": 3.5, "mean_absolute_difference_in_changes_between_members_as_percent_of_their_mean_size": 5.2}, "PBEsol against r²SCAN+rVV10": {"on_each_member's_sign": {"agree": 4, "disagree": 0}, "on_each_pair's_order": {"agree": 6, "disagree": 0}, "mean_difference": 0.08, "mean_absolute_difference_as_percent_of_the_mean_size": 5.3, "mean_absolute_difference_in_changes_between_members_as_percent_of_their_mean_size": 17.2}, "LDA against r²SCAN+rVV10": {"on_each_member's_sign": {"agree": 4, "disagree": 0}, "on_each_pair's_order": {"agree": 6, "disagree": 0}, "mean_difference": 0.147, "mean_absolute_difference_as_percent_of_the_mean_size": 9.7, "mean_absolute_difference_in_changes_between_members_as_percent_of_their_mean_size": 25.9}, "HSE06 against r²SCAN+rVV10": {"on_each_member's_sign": {"agree": 4, "disagree": 0}, "on_each_pair's_order": {"agree": 5, "disagree": 0, "too_close_to_tell": 1}, "mean_difference": 0.0125, "mean_absolute_difference_as_percent_of_the_mean_size": 1.5, "mean_absolute_difference_in_changes_between_members_as_percent_of_their_mean_size": 32.8}}}, {"quantity": "the wurtzite phase's d33 with its plane clamped, in pm/V", "methods_and_checks": ["DFT, for one domain at 0 K, from structures that the learned potential PET-MAD proposed. Each functional has its own relaxations. Against measurements, the constants d of stress-free cells in r²SCAN+rVV10 had errors of −22 to +28% (9 values) in AlN and its alloys."], "members": [{"member": "B", "r²SCAN+rVV10": 3.81, "r²SCAN": 3.7, "PBEsol": 4.35, "LDA": 4.31, "HSE06": 3.93}, {"member": "Y", "r²SCAN+rVV10": 4.67, "r²SCAN": 4.53, "PBEsol": 5.33, "LDA": 5.3, "HSE06": 4.78}, {"member": "La", "r²SCAN+rVV10": 4.92, "r²SCAN": 4.76, "PBEsol": 5.63, "LDA": 5.65, "HSE06": 4.9}, {"member": "In", "r²SCAN+rVV10": 3.78, "r²SCAN": 3.67, "PBEsol": 4.25, "LDA": 4.21, "HSE06": 3.85}], "agreement": {"margin": 0.05, "all methods": {"on_each_member's_sign": {"agree": 4, "disagree": 0}, "on_each_pair's_order": {"agree": 5, "disagree": 0, "too_close_to_tell": 1}}, "r²SCAN against r²SCAN+rVV10": {"on_each_member's_sign": {"agree": 4, "disagree": 0}, "on_each_pair's_order": {"agree": 5, "disagree": 0, "too_close_to_tell": 1}, "mean_difference": -0.13, "mean_absolute_difference_as_percent_of_the_mean_size": 3.0, "mean_absolute_difference_in_changes_between_members_as_percent_of_their_mean_size": 4.2}, "PBEsol against r²SCAN+rVV10": {"on_each_member's_sign": {"agree": 4, "disagree": 0}, "on_each_pair's_order": {"agree": 5, "disagree": 0, "too_close_to_tell": 1}, "mean_difference": 0.595, "mean_absolute_difference_as_percent_of_the_mean_size": 13.9, "mean_absolute_difference_in_changes_between_members_as_percent_of_their_mean_size": 19.6}, "LDA against r²SCAN+rVV10": {"on_each_member's_sign": {"agree": 4, "disagree": 0}, "on_each_pair's_order": {"agree": 5, "disagree": 0, "too_close_to_tell": 1}, "mean_difference": 0.573, "mean_absolute_difference_as_percent_of_the_mean_size": 13.3, "mean_absolute_difference_in_changes_between_members_as_percent_of_their_mean_size": 24.1}, "HSE06 against r²SCAN+rVV10": {"on_each_member's_sign": {"agree": 4, "disagree": 0}, "on_each_pair's_order": {"agree": 5, "disagree": 0, "too_close_to_tell": 1}, "mean_difference": 0.07, "mean_absolute_difference_as_percent_of_the_mean_size": 1.9, "mean_absolute_difference_in_changes_between_members_as_percent_of_their_mean_size": 10.7}}}, {"quantity": "the wurtzite phase's thickness coupling kt², in %", "methods_and_checks": ["DFT, for one domain at 0 K, from structures that the learned potential PET-MAD proposed. Each functional has its own relaxations. Against measurements, the coupling of stress-free cells in r²SCAN+rVV10 had errors of −4 to +94% (7 values) in AlN and its alloys."], "members": [{"member": "B", "r²SCAN+rVV10": 6.5, "r²SCAN": 6.1, "PBEsol": 7.3, "LDA": 7.6, "HSE06": 6.8}, {"member": "Y", "r²SCAN+rVV10": 7.7, "r²SCAN": 7.3, "PBEsol": 8.6, "LDA": 9.0, "HSE06": 8.0}, {"member": "La", "r²SCAN+rVV10": 7.5, "r²SCAN": 7.0, "PBEsol": 8.4, "LDA": 8.9, "HSE06": 7.5}, {"member": "In", "r²SCAN+rVV10": 6.1, "r²SCAN": 5.7, "PBEsol": 6.6, "LDA": 7.0, "HSE06": 6.2}], "agreement": {"margin": 0.15, "all methods": {"on_each_member's_sign": {"agree": 4, "disagree": 0}, "on_each_pair's_order": {"agree": 5, "disagree": 0, "too_close_to_tell": 1}}, "r²SCAN against r²SCAN+rVV10": {"on_each_member's_sign": {"agree": 4, "disagree": 0}, "on_each_pair's_order": {"agree": 6, "disagree": 0}, "mean_difference": -0.425, "mean_absolute_difference_as_percent_of_the_mean_size": 6.1, "mean_absolute_difference_in_changes_between_members_as_percent_of_their_mean_size": 5.2}, "PBEsol against r²SCAN+rVV10": {"on_each_member's_sign": {"agree": 4, "disagree": 0}, "on_each_pair's_order": {"agree": 6, "disagree": 0}, "mean_difference": 0.775, "mean_absolute_difference_as_percent_of_the_mean_size": 11.2, "mean_absolute_difference_in_changes_between_members_as_percent_of_their_mean_size": 22.4}, "LDA against r²SCAN+rVV10": {"on_each_member's_sign": {"agree": 4, "disagree": 0}, "on_each_pair's_order": {"agree": 5, "disagree": 0, "too_close_to_tell": 1}, "mean_difference": 1.18, "mean_absolute_difference_as_percent_of_the_mean_size": 16.9, "mean_absolute_difference_in_changes_between_members_as_percent_of_their_mean_size": 29.3}, "HSE06 against r²SCAN+rVV10": {"on_each_member's_sign": {"agree": 4, "disagree": 0}, "on_each_pair's_order": {"agree": 6, "disagree": 0}, "mean_difference": 0.175, "mean_absolute_difference_as_percent_of_the_mean_size": 2.5, "mean_absolute_difference_in_changes_between_members_as_percent_of_their_mean_size": 19.0}}}, {"quantity": "the wurtzite phase's C33, in GPa", "methods_and_checks": ["DFT, for one domain at 0 K, from structures that the learned potential PET-MAD proposed. Each functional has its own relaxations. Against measurements, the stiffness of stress-free cells in r²SCAN+rVV10 had errors of −16 to +14% (19 values) in AlN and its alloys."], "members": [{"member": "B", "r²SCAN+rVV10": 397.0, "r²SCAN": 396.0, "PBEsol": 367.0, "LDA": 385.0, "HSE06": 394.0}, {"member": "Y", "r²SCAN+rVV10": 332.0, "r²SCAN": 332.0, "PBEsol": 306.0, "LDA": 320.0, "HSE06": 329.0}, {"member": "La", "r²SCAN+rVV10": 325.0, "r²SCAN": 324.0, "PBEsol": 300.0, "LDA": 313.0, "HSE06": 323.0}, {"member": "In", "r²SCAN+rVV10": 375.0, "r²SCAN": 374.0, "PBEsol": 347.0, "LDA": 364.0, "HSE06": 372.0}], "agreement": {"margin": 1.5, "all methods": {"on_each_member's_sign": {"agree": 4, "disagree": 0}, "on_each_pair's_order": {"agree": 6, "disagree": 0}}, "r²SCAN against r²SCAN+rVV10": {"on_each_member's_sign": {"agree": 4, "disagree": 0}, "on_each_pair's_order": {"agree": 6, "disagree": 0}, "mean_difference": -0.75, "mean_absolute_difference_as_percent_of_the_mean_size": 0.2, "mean_absolute_difference_in_changes_between_members_as_percent_of_their_mean_size": 1.2}, "PBEsol against r²SCAN+rVV10": {"on_each_member's_sign": {"agree": 4, "disagree": 0}, "on_each_pair's_order": {"agree": 6, "disagree": 0}, "mean_difference": -27.2, "mean_absolute_difference_as_percent_of_the_mean_size": 7.6, "mean_absolute_difference_in_changes_between_members_as_percent_of_their_mean_size": 6.6}, "LDA against r²SCAN+rVV10": {"on_each_member's_sign": {"agree": 4, "disagree": 0}, "on_each_pair's_order": {"agree": 6, "disagree": 0}, "mean_difference": -11.8, "mean_absolute_difference_as_percent_of_the_mean_size": 3.3, "mean_absolute_difference_in_changes_between_members_as_percent_of_their_mean_size": 1.2}, "HSE06 against r²SCAN+rVV10": {"on_each_member's_sign": {"agree": 4, "disagree": 0}, "on_each_pair's_order": {"agree": 6, "disagree": 0}, "mean_difference": -2.75, "mean_absolute_difference_as_percent_of_the_mean_size": 0.8, "mean_absolute_difference_in_changes_between_members_as_percent_of_their_mean_size": 1.2}}}]}